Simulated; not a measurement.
{"formula": "BaAs3", "space_group": "P2_1/c", "property": "electric field gradients and quadrupole couplings", "method": {"name": "r²SCAN+rVV10", "program": "dft", "known_error": "In our tests on 74 crystals, 83 quadrupole couplings of various elements lay typically 10% from the measured ones, and within 25% four times in five, though small ones can be far off."}, "notes": ["The gradients are for atoms at rest. Vzz is the tensor's principal value of largest size. A coupling is the size of eQVzz/h, for the isotope's tabulated quadrupole moment Q (Stone, IAEA, INDC(NDS)-0833, 2021). A site's number counts its element's sites in the structure's order.", "The remaining notes are on the crystal's structure and ground state.", "The gap in r²SCAN+rVV10 is typically 20 to 30% too narrow, by our tests."], "values": {"sites": {"Ba": {"Vzz_1e21_V_per_m2": -5.41, "asymmetry": 0.42, "isotope": "137Ba", "quadrupole_coupling_size_MHz": 30.9, "highest_NQR_line_MHz": 15.9}, "As1": {"Vzz_1e21_V_per_m2": -28.1, "asymmetry": 0.48, "Vzz_axis": "at 89° to its shortest bond (to As)", "isotope": "75As", "quadrupole_coupling_size_MHz": 211, "highest_NQR_line_MHz": 110}, "As2": {"Vzz_1e21_V_per_m2": -31.4, "asymmetry": 0.41, "Vzz_axis": "at 89° to its shortest bond (to As)", "isotope": "75As", "quadrupole_coupling_size_MHz": 236, "highest_NQR_line_MHz": 121}, "As3": {"Vzz_1e21_V_per_m2": -14.0, "asymmetry": 0.22, "Vzz_axis": "at 65° to its shortest bond (to As)", "isotope": "75As", "quadrupole_coupling_size_MHz": 105, "highest_NQR_line_MHz": 53.1}}}, "structure": {"cell": {"a": 6.703, "b": 7.969, "c": 8.816, "beta": 104.5}, "sites": [["Ba", "4e", 0.1898, 0.0979, 0.3006], ["As", "4e", 0.1668, 0.7302, 0.5351], ["As", "4e", 0.3059, 0.5244, 0.1872], ["As", "4e", 0.465, 0.6418, 0.4449]], "relaxed_in": "r²SCAN+rVV10", "starting_structure": "a guess, made by putting other elements into another crystal's structure, and relaxing or resizing it with learned potentials"}, "ground_state": {"method": "r²SCAN+rVV10", "program": "dft", "energy_above_hull_meV_per_atom": 27, "magnetic_order": "none"}, "notes_on_the_results": {"notes": ["By Löwdin's projections, As1's p orbital along the axis of Vzz holds 1.53 electrons, and the two across it 1.02 each on average; As2's p orbital along the axis of Vzz holds 1.53 electrons, and the two across it 1.00 each on average; As3's p orbital along the axis of Vzz holds 1.26 electrons, and the two across it 1.00 each on average. These counts move charge from anions to cations, so they compare only between sites with like neighbours, and to about 0.03 electron. In our tests such counts followed large changes of a gradient, but not always those of about 10%.", "The remaining notes are on the crystal's structure and ground state.", "The crystal lies 27 meV per atom above another structure of this formula, one from the Materials Project in space group C2/m."]}, "run_times": {"this_property": ["r²SCAN+rVV10 single point with electric field gradients (16 atoms, 90 k-points): 18 s on 16 vCPUs (AMD EPYC).", "r²SCAN+rVV10 single point (16 atoms, 90 k-points): 24 s on 16 vCPUs (AMD EPYC).", "Together these used 11 vCPU-minutes."]}}